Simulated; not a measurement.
{"material": "amorphous SiO₂/largely crystalline HfO₂ with an oxide layer of 75% Dy and 25% Lu", "family": "dipole layers between amorphous silica and largely crystalline hafnia", "design": {"dopant": "Dy", "codopant": "Lu", "share": 25}, "added_cations_1e14_per_cm2": {"Dy": 5.44, "Lu": 1.81}, "method": "Learned potentials made this structure. NEP89 quenched the two films, and PET-MAD relaxed them, and then, with every mass set to 25 u, melted the middle of the stack at 5000 K, held it at 3200 K for 4.5 ps, cooled it to 1400 K in 9 ps and then to 100 K, and relaxed it. r²SCAN in our DFT code at 500 eV (PAW, Γ point, dipole correction) then relaxed it for up to 12 steps, towards 0.12 eV/Å. Atoms tagged 0 stayed where the potentials put them, and those tagged 2 moved as one body. The undoped stacks' and crystalline oxides' values were calculated beforehand in our DFT code, with the same PAW files. A threshold shift is the vacuum step of a blank, which is the same stack with a layer of HfO₂, less this stack's. The learned potential is poor for open 4f shells, so it melted Y in place of Dy, and only the DFT relaxation tells the two apart. There Dy is trivalent, with its 4f electrons held in the core, so their levels are left out of the gap.", "check_against_measurements": "This method missed its check: for six elements, differences between mean shifts were 0.32 V off, where 0.25 was allowed and predicting no change gives 0.44. That supports a large change's direction, and not its size. The other quantities are unchecked. Measured with Dy alone, in other stacks: about −0.25 V from a 1 nm cap, of which an unknown share reached the interface (Van Elshocht et al., Journal of Vacuum Science and Technology B 27, 209, 2009). No measured shift was compared for Lu.", "limits": "There is no silicon channel, gate metal or fixed charge, and the layer was put at the interface by hand. The potentials have no explicit long-range electrostatics. PET-MAD's energies favour large dipoles more than r²SCAN's do, so it probably exaggerates differences between layers. The slab's free faces can set its gap. The melt's height is fixed by an assumed volume for each oxide, which the added thickness mostly repeats.", "note": "This is one small glass. Its step scatters from glass to glass by 0.6 to 1.2 V, depending on the layer, so only the mean of many is a prediction. A state's shares are as our DFT code divides it among the atoms, and another division would give other shares.", "caution": "Some of these results are doubtful; see the notes after them.", "zero_of_the_shifts": "The blank only adds HfO₂ to HfO₂, which should shift nothing, yet its vacuum step lies 0.26 ± 0.05 V from that of the stack with no layer, for an unknown cause. So the zero of these shifts is unsure by about that much, and those from the blank were mostly more negative than the measured ones.", "threshold_shift_of_all_cells_V": {"mean": -0.38, "standard_error": 0.07, "cells": 128, "mean_from_the_stack_with_no_layer": -0.116}, "r2SCAN": {"vacuum_step_hafnia_less_silica_eV": -0.93, "slab_gap_eV": 4.264, "highest_filled_state_shares": {"O": 0.95, "Si": 0.01, "Hf": 0.02, "Lu": 0.01, "Dy": 0.02}, "lowest_empty_state_shares": {"O": 0.39, "Si": 0.0, "Hf": 0.61, "Lu": 0.0, "Dy": 0.0}, "threshold_shift_V": -0.125, "largest_force_left_eV_per_angstrom": 0.215, "dopants": {"Dy": {"effective_coordination_number": 5.38, "oxygen_bond_angstrom": 2.251, "share_of_its_oxygens_on_Si": 0.3, "share_of_its_oxygens_on_Hf": 0.7}, "Lu": {"effective_coordination_number": 4.85, "oxygen_bond_angstrom": 2.204, "share_of_its_oxygens_on_Si": 0.55, "share_of_its_oxygens_on_Hf": 0.55}}, "Si_O_Si_bridges": 42, "oxygens_on_one_Si": 12, "O_O_bonds": 0}, "structure_from_the_learned_potentials": {"cell_angstrom": [10.5, 10.5, 29.0], "elements": "O Si O O O Si Si Si Si O O Si O O Si O O Si O O O Si O O O O O Si Si Si O O O O O Si O Si O Si O O O Si Si O O O Si Si O O Si O Si O O O O O O Si O O Si O O O O O O Si Hf O O Hf O Hf O Hf O O Hf O Hf O O O O O Hf Hf Hf O O Hf O O O Hf O Hf O Hf O O O O Hf Hf Hf Hf O Hf O O O Hf O O O O O Hf O Hf O O O O Hf O O O O Hf O O O O O Hf O O O Lu O O O Dy O Dy O O Dy Dy O O O O O Dy Dy Lu", "tags": "00010110100001111010110111100011010001011100000110011110100001100101011122221121112222111111222122112222111122111222211221212211111221112122221111111111111111111111", "positions_angstrom": [[9.705, 2.914, 5.254], [5.353, 4.503, 6.664], [2.316, 9.972, 5.778], [6.523, 3.233, 10.149], [0.91, 6.389, 7.594], [0.026, 6.888, 10.96], [6.016, 9.051, 11.156], [0.956, 6.766, 5.995], [3.854, 7.661, 12.47], [6.154, 0.969, 7.86], [7.594, 1.298, 5.692], [10.492, 2.656, 8.404], [0.578, 3.699, 7.308], [7.351, 8.466, 10.377], [5.125, 2.66, 10.857], [1.276, 7.215, 9.933], [2.173, 10.271, 10.268], [9.18, 1.547, 6.03], [5.514, 10.152, 10.041], [6.654, 5.392, 6.285], [2.173, 3.779, 12.194], [2.28, 10.448, 11.892], [1.204, 1.643, 8.782], [0.782, 0.05, 12.471], [8.996, 7.47, 14.956], [5.835, 1.992, 12.104], [0.239, 5.676, 11.946], [7.882, 5.614, 7.291], [3.874, 9.891, 6.315], [2.011, 6.292, 8.78], [10.239, 8.281, 11.758], [6.54, 6.05, 10.091], [5.508, 2.968, 6.148], [3.096, 6.279, 12.034], [10.183, 0.298, 5.681], [0.75, 9.684, 6.244], [4.953, 0.424, 5.612], [7.746, 7.095, 9.618], [9.308, 1.839, 7.629], [2.948, 4.863, 11.251], [10.079, 10.473, 10.138], [4.423, 4.123, 11.125], [0.666, 5.363, 5.172], [6.073, 1.426, 6.294], [3.725, 6.947, 6.477], [9.153, 5.271, 6.446], [5.13, 4.514, 8.286], [2.397, 4.988, 9.709], [2.702, 2.677, 13.327], [10.303, 4.247, 5.987], [4.221, 5.457, 6.02], [9.797, 3.02, 9.806], [0.967, 0.109, 9.215], [8.599, 5.561, 16.81], [6.348, 4.63, 9.352], [3.804, 10.355, 7.879], [3.025, 1.276, 12.48], [2.442, 7.147, 5.541], [4.506, 8.368, 6.24], [0.769, 9.697, 7.877], [0.193, 8.203, 5.778], [9.092, 5.882, 15.286], [6.227, 9.568, 12.682], [7.91, 7.113, 7.941], [4.909, 0.551, 8.829], [4.898, 7.88, 11.239], [7.689, 4.542, 8.512], [4.354, 1.843, 9.676], [3.37, 6.848, 8.074], [3.036, 9.15, 12.488], [9.188, 6.606, 10.084], [10.026, 9.865, 11.698], [0.911, 6.477, 23.39], [0.902, 2.475, 21.822], [0.91, 5.0, 22.006], [4.408, 1.223, 23.402], [9.647, 3.662, 20.202], [4.447, 2.408, 16.126], [2.66, 5.327, 23.822], [0.888, 2.358, 19.575], [6.192, 9.438, 15.861], [7.98, 3.26, 18.162], [6.158, 3.886, 22.296], [6.16, 0.075, 23.828], [0.907, 1.22, 23.401], [7.906, 10.254, 22.007], [6.149, 8.518, 19.954], [0.832, 1.453, 17.433], [2.572, 3.656, 20.148], [8.252, 5.043, 14.138], [6.22, 4.538, 18.23], [4.516, 1.999, 19.726], [7.909, 6.476, 23.392], [4.405, 7.724, 21.814], [0.908, 10.255, 22.0], [9.344, 4.902, 18.555], [2.657, 2.517, 23.776], [7.904, 2.476, 21.816], [2.75, 3.51, 16.431], [0.755, 3.076, 16.131], [6.161, 7.766, 23.77], [7.908, 1.225, 23.4], [4.41, 10.251, 22.013], [2.658, 3.885, 22.3], [6.136, 0.898, 20.09], [4.534, 3.35, 18.189], [4.847, 0.964, 17.761], [4.298, 8.837, 18.008], [6.158, 9.138, 22.298], [9.658, 9.141, 22.286], [7.783, 1.94, 16.341], [4.225, 7.658, 19.606], [1.316, 2.643, 14.196], [4.409, 6.471, 23.397], [2.652, 7.769, 23.767], [9.651, 2.521, 23.778], [7.904, 7.726, 21.807], [0.972, 7.983, 19.66], [6.185, 3.675, 16.279], [9.66, 5.331, 23.82], [4.408, 5.0, 22.007], [7.537, 5.772, 19.245], [9.659, 7.772, 23.757], [6.135, 9.749, 17.848], [4.405, 2.472, 21.817], [2.657, 9.137, 22.292], [3.502, 0.626, 15.59], [9.332, 2.836, 15.616], [9.634, 8.963, 20.165], [7.593, 0.792, 18.027], [8.069, 7.661, 19.678], [9.66, 0.077, 23.818], [6.159, 5.325, 23.82], [9.727, 1.155, 19.623], [4.397, 7.746, 13.96], [7.845, 1.982, 19.788], [2.654, 0.074, 23.821], [4.849, 5.991, 18.541], [7.908, 5.004, 22.004], [0.911, 7.726, 21.803], [6.156, 2.517, 23.771], [9.657, 3.888, 22.301], [6.18, 3.522, 20.089], [0.658, 3.989, 18.083], [8.832, 0.204, 15.84], [10.154, 4.161, 13.232], [2.714, 8.972, 20.224], [1.001, 9.055, 17.981], [0.103, 5.104, 15.199], [8.028, 9.315, 14.426], [8.698, 10.433, 12.35], [2.71, 10.445, 17.628], [2.412, 6.639, 19.28], [9.982, 6.611, 19.298], [6.654, 3.395, 13.694], [8.325, 1.832, 10.89], [2.627, 1.192, 19.463], [7.924, 8.68, 17.998], [8.515, 2.938, 12.596], [6.333, 1.587, 14.971], [4.072, 3.07, 14.106], [2.857, 4.781, 18.316], [9.641, 10.202, 17.856], [4.752, 9.841, 14.337]]}, "structure_after_r2SCAN": {"cell_angstrom": [10.5, 10.5, 29.0], "elements": "O Si O O O Si Si Si Si O O Si O O Si O O Si O O O Si O O O O O Si Si Si O O O O O Si O Si O Si O O O Si Si O O O Si Si O O Si O Si O O O O O O Si O O Si O O O O O O Si Hf O O Hf O Hf O Hf O O Hf O Hf O O O O O Hf Hf Hf O O Hf O O O Hf O Hf O Hf O O O O Hf Hf Hf Hf O Hf O O O Hf O O O O O Hf O Hf O O O O Hf O O O O Hf O O O O O Hf O O O Lu O O O Dy O Dy O O Dy Dy O O O O O Dy Dy Lu", "tags": "00010110100001111010110111100011010001011100000110011110100001100101011122221121112222111111222122112222111122111222211221212211111221112122221111111111111111111111", "positions_angstrom": [[9.705, 2.914, 5.254], [5.353, 4.503, 6.664], [2.316, 9.972, 5.778], [6.553, 3.087, 9.993], [0.91, 6.389, 7.594], [0.01, 6.808, 10.992], [6.016, 8.992, 11.039], [0.956, 6.766, 5.995], [3.885, 7.57, 12.35], [6.154, 0.969, 7.86], [7.594, 1.298, 5.692], [10.492, 2.656, 8.404], [0.578, 3.699, 7.308], [7.368, 8.42, 10.311], [5.139, 2.612, 10.722], [1.28, 7.14, 9.984], [2.171, 10.192, 10.219], [9.18, 1.547, 6.03], [5.557, 10.169, 10.006], [6.654, 5.392, 6.285], [2.334, 3.58, 11.811], [2.256, 10.309, 11.844], [1.204, 1.643, 8.782], [0.766, -0.062, 12.43], [8.883, 7.404, 14.825], [5.731, 1.884, 11.972], [0.216, 5.619, 12.012], [7.882, 5.614, 7.291], [3.874, 9.891, 6.315], [2.011, 6.292, 8.78], [10.15, 8.225, 11.732], [6.574, 5.991, 10.122], [5.508, 2.968, 6.148], [3.169, 6.159, 11.938], [10.183, 0.298, 5.681], [0.75, 9.684, 6.244], [4.953, 0.424, 5.612], [7.772, 7.026, 9.608], [9.308, 1.839, 7.629], [3.074, 4.797, 11.072], [10.081, 10.448, 10.09], [4.619, 4.176, 10.939], [0.666, 5.363, 5.172], [6.073, 1.426, 6.294], [3.725, 6.947, 6.477], [9.153, 5.271, 6.446], [5.13, 4.514, 8.286], [2.448, 4.942, 9.58], [2.692, 2.602, 13.068], [10.303, 4.247, 5.987], [4.221, 5.457, 6.02], [9.802, 3.01, 9.806], [0.976, 0.106, 9.196], [7.99, 5.527, 16.568], [6.34, 4.582, 9.363], [3.804, 10.355, 7.879], [3.026, 1.115, 12.412], [2.442, 7.147, 5.541], [4.506, 8.368, 6.24], [0.769, 9.697, 7.877], [0.193, 8.203, 5.778], [8.778, 5.839, 15.155], [6.245, 9.481, 12.551], [7.91, 7.113, 7.941], [4.909, 0.551, 8.829], [4.853, 7.866, 11.065], [7.689, 4.542, 8.512], [4.272, 1.837, 9.598], [3.37, 6.848, 8.074], [2.972, 8.986, 12.415], [9.205, 6.513, 10.072], [9.999, 9.816, 11.632], [0.938, 6.337, 22.924], [0.93, 2.335, 21.356], [0.938, 4.86, 21.54], [4.436, 1.083, 22.937], [9.629, 3.6, 19.72], [4.444, 2.296, 15.812], [2.688, 5.186, 23.356], [0.907, 2.224, 19.174], [6.226, 9.414, 15.634], [8.031, 3.137, 17.64], [6.185, 3.746, 21.83], [6.188, -0.066, 23.363], [0.934, 1.08, 22.936], [7.934, 10.113, 21.542], [6.175, 8.408, 19.537], [0.797, 1.286, 17.068], [2.657, 3.535, 19.696], [8.062, 5.041, 13.918], [6.335, 4.552, 17.684], [4.55, 1.94, 19.259], [7.936, 6.336, 22.927], [4.432, 7.584, 21.349], [0.936, 10.115, 21.535], [9.376, 4.771, 18.036], [2.685, 2.376, 23.311], [7.931, 2.336, 21.351], [2.706, 3.351, 16.085], [0.742, 2.885, 15.856], [6.188, 7.626, 23.304], [7.935, 1.084, 22.935], [4.437, 10.111, 21.548], [2.686, 3.744, 21.835], [6.155, 0.737, 19.583], [4.63, 3.302, 17.717], [4.813, 0.88, 17.403], [4.327, 8.746, 17.617], [6.186, 8.998, 21.832], [9.685, 9.0, 21.821], [7.813, 1.773, 15.866], [4.245, 7.53, 19.17], [1.274, 2.695, 13.868], [4.436, 6.331, 22.932], [2.68, 7.629, 23.302], [9.678, 2.38, 23.313], [7.932, 7.586, 21.342], [1.0, 7.833, 19.194], [6.17, 3.598, 15.768], [9.687, 5.191, 23.354], [4.435, 4.86, 21.541], [7.622, 5.573, 18.969], [9.686, 7.631, 23.292], [6.162, 9.699, 17.65], [4.432, 2.332, 21.351], [2.684, 8.997, 21.827], [3.418, 0.56, 15.282], [9.359, 2.69, 15.106], [9.672, 8.805, 19.71], [7.633, 0.714, 17.589], [8.108, 7.489, 19.236], [9.687, -0.064, 23.352], [6.186, 5.184, 23.355], [9.734, 1.055, 19.228], [4.515, 7.65, 13.8], [7.85, 1.913, 19.316], [2.681, -0.066, 23.355], [4.907, 5.912, 18.088], [7.935, 4.863, 21.539], [0.938, 7.585, 21.338], [6.183, 2.377, 23.306], [9.684, 3.748, 21.836], [6.23, 3.381, 19.618], [0.705, 3.818, 17.74], [8.895, 0.099, 15.462], [9.902, 4.063, 13.192], [2.721, 8.864, 19.749], [1.012, 8.911, 17.536], [-0.244, 5.044, 15.373], [7.964, 9.192, 14.177], [8.67, 10.429, 12.23], [2.716, 10.29, 17.283], [2.454, 6.498, 18.885], [10.006, 6.523, 18.638], [6.432, 3.433, 13.47], [8.301, 1.749, 10.748], [2.64, 1.106, 19.045], [7.926, 8.596, 17.628], [8.327, 2.925, 12.409], [6.235, 1.435, 14.643], [4.044, 3.067, 13.833], [2.914, 4.672, 17.882], [9.65, 10.067, 17.499], [4.782, 9.808, 14.162]]}, "notes_on_the_results": {"known_limit": "Where our DFT code holds a lanthanide's 4f shell in the core, it uses pslibrary's PAW files with an added f projector. That projector was set by agreement with VASP, so a repeat in VASP isn't wholly independent. "}, "run_times": ["melt and quench of 2 cells with the learned potential PET-MAD, 64 runs (164 atoms): 1,991 to 6,834 s each on 4 vCPUs (AMD EPYC, Intel Xeon).", "r²SCAN relaxation in our DFT code, 128 runs (164 atoms): 151 to 884 s each on 16 vCPUs (AMD EPYC, Intel Xeon).", "HSE06 single point in our DFT code, 4 runs (164 atoms): 485 to 964 s each on 16 vCPUs (AMD EPYC, Intel Xeon)."]}